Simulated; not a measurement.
{"formula": "HfTiTaPd", "space_group": "P4mm", "property": "relaxed structure and formation energy", "method": {"name": "r²SCAN", "program": "dft", "known_error": "On alloys and other crystals with few anions or none in our tests, it missed measured formation enthalpies by 0.05 eV per atom and volumes by 1.5% on average. Its competing phases and elements may have used any of our builds. Put on one zero, their energies agreed within 0.13 meV per atom in nine of ten, but about one magnetic run in fifty ended in another state."}, "notes": ["A learned potential took the relaxation's first steps, and DFT finished it. No distortion of lower symmetry was looked for, except any that an order of spins or orbitals brings, so the crystal may be unstable against one.", "The values with spin–orbit coupling rest on a further run, with no atom moved. All the others leave it out.", "The hull is built from a list of measured and predicted phases of these elements, in the same method. Most of those were relaxed by a learned potential and then loosely by DFT, which in a few left the potential's cell as it was.", "In our tests the cohesive energies of 22 transition metals missed by 0.4 eV per atom on average, and a compound carries its elements' errors in proportion.", "The states at the Fermi level are averaged over about 0.1 eV.", "Our list of phases has no other structure of this formula, so none was compared."], "structure": {"cell": {"a": 3.226, "c": 6.781}, "sites": [["Hf", "1a", 0, 0, 0], ["Ti", "1a", 0, 0, 0.49], ["Ta", "1b", 0.5, 0.5, 0.7307], ["Pd", "1b", 0.5, 0.5, 0.2547]], "relaxed_in": "r²SCAN", "before_relaxation": {"source": "a calculated one from the Alexandria database", "space_group": "P4mm", "cell": {"a": 3.245, "c": 6.784}, "sites": [["Hf", "1a", 0, 0, 0], ["Ti", "1a", 0, 0, 0.4954], ["Ta", "1b", 0.5, 0.5, 0.7324], ["Pd", "1b", 0.5, 0.5, 0.2562]]}}, "values": {"formation_energy_eV_per_atom": -0.313, "energy_above_hull_meV_per_atom": 53, "cohesive_energy_eV_per_atom": 6.09, "band_gap_eV": 0.0, "states_at_fermi_level_per_eV_per_atom": 0.87, "unenhanced_sommerfeld_coefficient_mJ_per_K2_per_mol_of_atoms": 2.04, "density_g_per_cm3": 12.08, "volume_Å3_per_atom": 17.65, "magnetic_order": "none", "formation_energy_with_spin_orbit_eV_per_atom": -0.315, "band_gap_with_spin_orbit_eV": 0.0, "states_at_fermi_level_with_spin_orbit_per_eV_per_atom": 0.88, "dimensions_of_bonding": 3, "is_polar": true, "nearest_neighbours_Å": {"Ti–Pd": 2.78, "Ti–Ta": 2.81, "Hf–Pd": 2.86}, "neighbours": {"Hf": "4 Pd at 2.86 Å, 4 Ta at 2.92 Å, 4 Hf at 3.23 Å and 2 Ti at 3.32 and 3.46 Å", "Ti": "4 Pd at 2.78 Å, 4 Ta at 2.81 Å, 4 Ti at 3.23 Å and 2 Hf at 3.32 and 3.46 Å", "Ta": "4 Ti at 2.81 Å, 4 Hf at 2.92 Å, 4 Ta at 3.23 Å and 1 Pd at 3.23 Å", "Pd": "4 Ti at 2.78 Å, 4 Hf at 2.86 Å, 4 Pd at 3.23 Å and 1 Ta at 3.23 Å"}, "lowest_mixture_of_other_formulas": [{"formula": "Hf2Pd", "space_group": "I4/mmm", "share_of_atoms": 0.375, "formation_energy_eV_per_atom": -0.514, "structure_is_from": "the Materials Project"}, {"formula": "Ti2Pd", "space_group": "I4/mmm", "share_of_atoms": 0.375, "formation_energy_eV_per_atom": -0.453, "structure_is_from": "the Materials Project"}, {"formula": "Ta", "space_group": "P-42_1m", "share_of_atoms": 0.25, "formation_energy_eV_per_atom": -0.01, "lies_below_the_elements_reference": true, "structure_is_from": "the Materials Project"}], "energy_above_that_mixture_meV_per_atom": 53}, "notes_on_the_results": {"notes": ["The formation energy is relative to hcp Hf, ω-Ti (lower in r²SCAN than its usual form), bcc Ta and fcc Pd (ferromagnetic in r²SCAN, unlike the real metal; the moments lower that metal by about 10 meV per Pd atom).", "No lower state came from starting with parallel or opposed spins."]}, "run_times": {"relaxation_and_ground_state": ["The learned potential PET-MAD, first guess at the structure, which DFT may not use (4 atoms): 15 s on 4 vCPUs (AMD EPYC).", "r²SCAN single point, 18 runs: from 8 s (4 atoms, 486 k-points, light settings) to 35 s (8 atoms, 216 k-points, spin-polarised, light settings) on 4 vCPUs, summing to 4.3 min.", "r²SCAN relaxation (4 atoms, 512 k-points, 7 steps): 21 s on 4 vCPUs (AMD EPYC).", "r²SCAN relaxation (4 atoms, 3,072 k-points, 7 steps): 22 s on 16 vCPUs (AMD EPYC).", "r²SCAN single point with band energies (4 atoms, 576 k-points, bands at 277 k-points): 24 s on 4 vCPUs (Intel Xeon).", "r²SCAN single point with density of states (4 atoms, 2,000 k-points): 35 s on 4 vCPUs (Intel Xeon).", "r²SCAN+SOC single point with density of states (4 atoms, 2,000 k-points): 18 s on 16 vCPUs (AMD EPYC).", "Together these used 34 vCPU-minutes."]}}